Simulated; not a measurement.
{"formula": "C12H14CuF3O2", "space_group": "P-1", "property": "spin–orbit splittings at the band edges", "method": {"name": "r²SCAN with spin–orbit coupling", "program": "dft", "known_error": "In our tests on 11 semiconductors with no atom heavier than tellurium, r²SCAN's split-off energies were typically 5% under the measured ones (in Carrier and Wei, arXiv:cond-mat/0403409), while its gaps are usually too narrow, and its spin splittings have had only one test against measurement (Sakano et al., arXiv:1205.3005)."}, "notes": ["The bands, and so the gap, were made self-consistent with spin–orbit coupling, with no atom moved.", "The crystal has an inversion, which with time reversal keeps every level twofold, so no band's spins are split.", "Coordinates of k are in the reciprocal axes of the conventional cell.", "The remaining notes are on the crystal's structure and ground state.", "r²SCAN binds monovalent Cu in oxides too weakly against divalent Cu and the metal, by about 0.1 eV for each Cu atom in our test against measurement. So it makes Cu₂O unstable against CuO and Cu, though the real one is stable.", "r²SCAN+rVV10 puts Cu's and Ag's filled d levels too high, so such a compound's gap is typically 0.6 to 1.1 eV too narrow, and can close."], "structure": {"cell": {"a": 6.559, "b": 10.511, "c": 10.425, "alpha": 102.95, "beta": 106.94, "gamma": 110.05}, "sites": [["Cu", "2i", 0.1017, 0.3318, 0.3563], ["H", "2i", 0.002, 0.5802, 0.9055], ["H", "2i", 0.1111, 0.0186, 0.3725], ["H", "2i", 0.1539, 0.6807, 0.1035], ["H", "2i", 0.1455, 0.1624, 0.8786], ["H", "2i", 0.1371, 0.9764, 0.6016], ["H", "2i", 0.2389, 0.2248, 0.7522], ["H", "2i", 0.1689, 0.0151, 0.0909], ["H", "2i", 0.2746, 0.4763, 0.8301], ["H", "2i", 0.3149, 0.9383, 0.1987], ["H", "2i", 0.3993, 0.1538, 0.8582], ["H", "2i", 0.4393, 0.0195, 0.0911], ["H", "2i", 0.4563, 0.7439, 0.6968], ["H", "2i", 0.4878, 0.3517, 0.1236], ["H", "2i", 0.4532, 0.5143, 0.1726], ["C", "2i", 0.0444, 0.8744, 0.7408], ["C", "2i", 0.0671, 0.8141, 0.8324], ["C", "2i", 0.0664, 0.9918, 0.6837], ["C", "2i", 0.0964, 0.6823, 0.9955], ["C", "2i", 0.1418, 0.8086, 0.9742], ["C", "2i", 0.2223, 0.1424, 0.8009], ["C", "2i", 0.2735, 0.9533, 0.0958], ["C", "2i", 0.2951, 0.6342, 0.4708], ["C", "2i", 0.3343, 0.5147, 0.6501], ["C", "2i", 0.3493, 0.7776, 0.445], ["C", "2i", 0.3677, 0.639, 0.6113], ["C", "2i", 0.4239, 0.5347, 0.8063], ["O", "2i", 0.1895, 0.5255, 0.3542], ["O", "2i", 0.2325, 0.3858, 0.5614], ["F", "2i", 0.1536, 0.7755, 0.3546], ["F", "2i", 0.4394, 0.8934, 0.566], ["F", "2i", 0.507, 0.8011, 0.3841]], "relaxed_in": "r²SCAN+rVV10", "starting_structure": "a measured one from the Crystallography Open Database"}, "values": {"r²SCAN_gap_without_the_coupling_eV": 2.42, "r²SCAN_gap_with_the_coupling_eV": 2.41, "valence_top_at": "zone-boundary point k = (0, 0.5, −0.5)", "conduction_bottom_at": "zone-boundary point k = (0, 0, 0.5)", "valence_spin_splitting_meV": 0, "valence_spin_splitting_coefficient_α_eV_Å": 0, "conduction_spin_splitting_meV": 0, "conduction_spin_splitting_coefficient_α_eV_Å": 0}, "ground_state": {"method": "r²SCAN+rVV10", "program": "dft", "energy_above_hull_meV_per_atom": 259, "magnetic_order": "none"}, "notes_on_the_results": {"notes": ["Without the coupling, neither edge is a threefold level that lies clear of the other bands, so no split-off energy is given.", "The remaining notes are on the crystal's structure and ground state.", "Its volume ends 9% smaller than in the measured structure from which it began. The calculation leaves out thermal and zero-point expansion."]}, "run_times": {"this_property": ["r²SCAN single point, 2 runs (64 atoms): 27 s (72 k-points) and 31 s (18 k-points) on 16 vCPUs (Intel Xeon).", "r²SCAN single point with band energies, 2 runs (64 atoms, 18 k-points): 16 s (bands at 15 k-points) and 33 s (bands at 53 k-points) on 16 vCPUs (Intel Xeon).", "r²SCAN+SOC single point with band energies (64 atoms, 18 k-points, with a search for the band edges over many further k-points): 21 s on 16 vCPUs (AMD EPYC).", "Together these used 34 vCPU-minutes."]}}